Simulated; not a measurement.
{"material": "Pm-3m RuAl(110) on Cmcm ScGe(010)", "family": "joints between two conductors", "design": {"substrate": "ScGe", "film": "RuAl", "fit": 1}, "method": "One abrupt interface between two stoichiometric slabs in vacuum, at 0 K, with the film strained to the substrate. Indices are on the axes of each space group's standard setting. Each crystal was relaxed beforehand in r²SCAN+rVV10 in VASP. The learned potential PET-MAD ranked its faces and endings, and with D3 chose the arrangement, and but for magnetic metals and some other magnets set the film's thinning and inner displacements and each slab's far face, which DFT holds as they are. r²SCAN+rVV10 in our DFT code (PAW, 480 eV, dipole correction) relaxed up to 6 Å on each side of the interface, and the same atoms of each slab alone, for up to three pairs of endings. The values are those of the pair with the highest work of separation less the cost of its two cuts, which is the potential's less what the bare slabs gain in DFT.", "check_against_measurements": {"summary": "The works were compared with published values for 30 pairs. The 6 pairs of solid elements, whose values rest on estimated surface energies, were 0.27 J/m² off (root mean square), but the 24 of a metal on a carbide, nitride or boride, mostly measured as liquid drops and then raised by 28% (the median by which the solid metals' calculated surface energies exceed their liquids' measured surface tensions), were 1.3 J/m² too high on average, and their differences hardly beat predicting none (1.15 against 1.26 J/m²). The work functions of 41 faces, nearly all of elements, were 0.31 eV off, and 0.11 eV too low on average. Works between other compounds, and the distance, are unchecked. About a fifth of the library was added after this comparison: most of its magnets, ordered alloys and semimetals, every crystal of over 24 atoms, and those with Pr, Nd or a noble gas.", "properties": {"work of separation": {"bar": "missed, with an error in a change of 1.18 J/m², against a bar of 0.45 and 1.44 for predicting no change", "least_change_taken_as_resolved": "1.45 J/m²"}, "contact potential": {"bar": "missed, with an error in a change of 0.41 eV, against a bar of 0.30 and 0.82 for predicting no change", "least_change_taken_as_resolved": "0.45 eV"}}}, "warnings": ["Nothing tests how far the two crystals would react in time, or whether this interface could be grown. Other faces, endings or oxygen contents can give very different values."], "substrate": {"formula": "ScGe", "space_group": "Cmcm", "lattice_lengths_A": [4.009, 10.064, 3.758], "face": "(010)", "cells_in_the_ending": 1, "outer_planes_before_relaxing": "Sc, Ge at 0.5 Å, Ge at 2.3 Å, Sc at 2.7 Å", "on_the_relaxed_bare_face": "each element's outermost atom lies at a depth of 0.0 Å for Sc and 0.2 Å for Ge", "bare_work_function_eV": 2.87}, "film": {"formula": "RuAl", "space_group": "Pm-3m", "lattice_lengths_A": [2.979, 2.979, 2.979], "face": "(110)", "cells_in_the_ending": 1, "outer_planes_before_relaxing": "RuAl, RuAl at 2.1 Å", "on_the_relaxed_bare_face": "each element's outermost atom lies at a depth of 0.0 Å for Al and 0.0 Å for Ru", "note": "The lattice lengths are the unstrained crystal's, and the bare levels the strained film's.", "bare_work_function_eV": 4.81}, "fit": "6 cells of RuAl(110) on 5 of ScGe(010), with [1-10] along [10-2], in 75.3 Å² and 132 atoms; the film is strained by +2.8% and −2.7% in the plane and +0.3% along its normal", "values": {"work_of_separation_J_per_m2": 2.98, "shortest_distance_across_A": 2.48, "contact_potential_eV": 1.94}, "standard_errors": {}, "definitions": {"work_of_separation_J_per_m2": "The energy to part the interface into two relaxed slabs, with the film still strained.", "shortest_distance_across_A": "The shortest distance between an atom of the substrate and one of the film.", "contact_potential_eV": "The film's work function less the substrate's, on the bare faces that join."}, "search": ["the learned potential PET-MAD, with D3's dispersion, relaxed 32 placings, and has a work of separation of 3.28 J/m² for this one", "ScGe ends, before relaxing and in one cell of its face, in Sc, Ge at 0.5 Å, Ge at 2.3 Å, Sc at 2.7 Å", "RuAl ends, before relaxing and in one cell of its face, in RuAl, RuAl at 2.1 Å"], "other_endings": [], "bonding": "shortest distance across 2.48 Å (Ru–Sc, the film's atom first); contacts within 1.17 times their covalent radii and 0.7 Å of both atoms' shortest: Ru–Sc 8.0 per nm² at 2.48–2.80 Å, Ru–Ge 9.3 per nm² at 2.48–3.08 Å, Al–Sc 8.0 per nm² at 2.67–3.11 Å, Al–Ge 2.7 per nm² at 2.78–2.80 Å", "structure": {"cell_A": [[-7.516, 4.009, 0.0], [-3.758, -8.017, 0.0], [0.0, 0.0, 38.4]], "symbols": "Sc Ge Ge Sc Sc Ge Ge Sc Sc Ge Ge Sc Sc Ge Ge Sc Sc Ge Ge Sc Sc Ge Ge Sc Sc Ge Ge Sc Sc Ge Ge Sc Sc Ge Ge Sc Sc Ge Ge Sc Sc Ge Ge Sc Sc Ge Ge Sc Sc Ge Ge Sc Sc Ge Ge Sc Sc Ge Ge Sc Ru Al Ru Al Ru Al Ru Al Ru Al Ru Al Ru Al Ru Al Ru Al Ru Al Ru Al Ru Al Ru Al Ru Al Ru Al Ru Al Ru Al Ru Al Ru Al Ru Al Ru Al Ru Al Ru Al Ru Al Ru Al Ru Al Ru Al Ru Al Ru Al Ru Al Ru Al Ru Al Ru Al Ru Al Ru Al Ru Al", "substrate_atoms": 60, "positions_from_the_learned_potential_A": [[-4.71, -4.0, 6.54], [-6.59, -2.0, 6.77], [-4.71, -2.0, 8.67], [-6.58, 0.0, 9.15], [-4.7, -2.0, 11.42], [-6.58, -4.01, 11.89], [-4.7, -0.0, 13.69], [-6.58, -2.0, 14.16], [-4.68, -4.01, 16.42], [-6.61, -2.0, 16.87], [-4.69, -2.01, 18.55], [-6.47, -0.07, 19.05], [-4.71, 0.0, 6.54], [-6.59, 2.01, 6.77], [-4.71, 2.0, 8.67], [-10.34, -4.01, 9.15], [-4.7, 2.0, 11.42], [-6.58, 0.0, 11.89], [-8.46, -4.01, 13.69], [-6.58, 2.0, 14.16], [-4.7, 0.01, 16.42], [-6.6, 2.0, 16.94], [-4.64, 1.98, 18.83], [-10.32, -4.01, 19.15], [-8.47, 0.0, 6.54], [-2.83, -2.0, 6.77], [-0.95, -2.0, 8.67], [-2.83, 0.0, 9.15], [-0.94, -2.0, 11.42], [-2.82, -4.01, 11.89], [-0.94, -0.0, 13.69], [-2.82, -2.0, 14.16], [-8.45, 0.0, 16.47], [-2.78, -2.0, 16.87], [-8.37, 1.89, 19.12], [-2.8, -0.09, 19.1], [-0.95, 0.0, 6.54], [-6.59, -6.01, 6.77], [-4.71, -6.01, 8.67], [-6.58, -4.01, 9.15], [-4.7, -6.01, 11.42], [-2.82, 0.0, 11.89], [-4.7, -4.01, 13.69], [-6.58, -6.01, 14.16], [-0.91, 0.02, 16.46], [-6.57, -6.01, 16.92], [-4.74, -5.98, 18.83], [-6.59, -3.92, 19.09], [-8.47, -4.0, 6.54], [-2.83, -6.01, 6.77], [-8.46, -2.0, 8.67], [-2.83, -4.01, 9.15], [-8.46, -2.0, 11.42], [-10.34, -4.01, 11.89], [-8.46, -0.0, 13.69], [-10.34, -2.0, 14.16], [-8.47, -4.03, 16.46], [-10.29, -1.99, 16.94], [-8.51, -1.89, 19.12], [-2.9, -3.94, 19.05], [-1.54, -0.34, 31.86], [-7.8, 1.33, 31.84], [-7.18, 2.67, 29.76], [-2.17, -1.68, 29.79], [-1.54, -0.34, 27.69], [-7.8, 1.33, 27.67], [-7.18, 2.67, 25.57], [-2.17, -1.67, 25.6], [-1.55, -0.35, 23.48], [-7.82, 1.32, 23.44], [-7.2, 2.62, 21.27], [-2.23, -1.69, 21.47], [-5.3, 1.67, 31.86], [-4.04, -0.67, 31.84], [-3.42, 0.66, 29.76], [-5.92, 0.33, 29.79], [-5.3, 1.66, 27.69], [-4.05, -0.68, 27.67], [-3.43, 0.66, 25.57], [-5.93, 0.33, 25.6], [-5.31, 1.7, 23.52], [-4.05, -0.68, 23.43], [-3.44, 0.74, 21.33], [-5.9, 0.33, 21.62], [-2.79, -3.01, 31.86], [-9.06, -1.34, 31.84], [-8.43, -0.01, 29.76], [-3.42, -4.35, 29.79], [-2.79, -3.01, 27.69], [-9.06, -1.34, 27.67], [-8.43, -0.01, 25.57], [-3.42, -4.35, 25.6], [-2.79, -3.0, 23.51], [-9.05, -1.33, 23.45], [-8.43, -0.0, 21.08], [-3.45, -4.35, 21.62], [-6.55, -1.01, 31.86], [-5.3, -3.35, 31.84], [-4.67, -2.01, 29.76], [-7.18, -2.35, 29.79], [-6.55, -1.01, 27.69], [-5.3, -3.35, 27.67], [-4.67, -2.01, 25.56], [-7.18, -2.35, 25.6], [-6.55, -1.02, 23.51], [-5.3, -3.34, 23.43], [-4.67, -2.01, 21.03], [-7.12, -2.32, 21.47], [-4.04, -5.68, 31.86], [-10.31, -4.01, 31.84], [-9.68, -2.68, 29.76], [-4.67, -7.02, 29.79], [-4.05, -5.69, 27.69], [-10.31, -4.02, 27.67], [-9.68, -2.68, 25.58], [-4.68, -7.04, 25.6], [-4.03, -5.72, 23.53], [-10.31, -4.01, 23.45], [-9.66, -2.63, 21.28], [-4.65, -7.07, 21.45], [-7.8, -3.68, 31.86], [-6.55, -6.02, 31.84], [-5.92, -4.68, 29.76], [-8.43, -5.02, 29.79], [-7.8, -3.68, 27.69], [-6.55, -6.02, 27.67], [-5.92, -4.68, 25.57], [-8.43, -5.0, 25.6], [-7.8, -3.67, 23.48], [-6.55, -6.02, 23.5], [-5.91, -4.76, 21.32], [-8.46, -4.96, 21.45]], "relaxed_positions_A": [[-4.71, -4.0, 6.54], [-6.59, -2.0, 6.77], [-4.71, -2.0, 8.67], [-6.58, 0.0, 9.15], [-4.7, -2.0, 11.42], [-6.58, -4.01, 11.89], [-4.7, 0.0, 13.69], [-6.58, -2.0, 14.16], [-4.69, -4.01, 16.42], [-6.6, -2.0, 16.88], [-4.69, -2.01, 18.56], [-6.46, -0.07, 19.05], [-4.71, 0.0, 6.54], [-6.59, 2.01, 6.77], [-4.71, 2.0, 8.67], [-10.34, -4.01, 9.15], [-4.7, 2.0, 11.42], [-6.58, 0.0, 11.89], [-8.46, -4.01, 13.69], [-6.58, 2.0, 14.16], [-4.69, 0.0, 16.42], [-6.6, 1.99, 16.94], [-4.65, 1.99, 18.82], [-10.33, -4.01, 19.13], [-8.47, 0.0, 6.54], [-2.83, -2.0, 6.77], [-0.95, -2.0, 8.67], [-2.83, 0.0, 9.15], [-0.94, -2.0, 11.42], [-2.82, -4.01, 11.89], [-0.94, 0.0, 13.69], [-2.82, -2.0, 14.16], [-8.45, 0.0, 16.44], [-2.79, -2.01, 16.87], [-8.38, 1.91, 19.09], [-2.82, -0.1, 19.1], [-0.95, 0.0, 6.54], [-6.59, -6.01, 6.77], [-4.71, -6.01, 8.67], [-6.58, -4.01, 9.15], [-4.7, -6.01, 11.42], [-2.82, 0.0, 11.89], [-4.7, -4.01, 13.69], [-6.58, -6.01, 14.16], [-0.92, 0.02, 16.45], [-6.57, -6.01, 16.94], [-4.74, -6.0, 18.82], [-6.57, -3.91, 19.09], [-8.47, -4.0, 6.54], [-2.83, -6.01, 6.77], [-8.46, -2.0, 8.67], [-2.83, -4.01, 9.15], [-8.46, -2.0, 11.42], [-10.34, -4.01, 11.89], [-8.46, 0.0, 13.69], [-10.34, -2.0, 14.16], [-8.47, -4.03, 16.45], [-10.3, -1.99, 16.94], [-8.52, -1.91, 19.08], [-2.92, -3.94, 19.06], [-1.54, -0.33, 31.88], [-7.81, 1.34, 31.86], [-7.18, 2.67, 29.78], [-2.17, -1.67, 29.8], [-1.54, -0.34, 27.7], [-7.81, 1.33, 27.69], [-7.18, 2.67, 25.57], [-2.17, -1.66, 25.61], [-1.54, -0.35, 23.48], [-7.82, 1.32, 23.44], [-7.21, 2.59, 21.26], [-2.24, -1.7, 21.47], [-5.3, 1.67, 31.88], [-4.05, -0.67, 31.86], [-3.42, 0.66, 29.78], [-5.93, 0.33, 29.8], [-5.3, 1.67, 27.7], [-4.05, -0.67, 27.69], [-3.44, 0.66, 25.58], [-5.93, 0.32, 25.62], [-5.32, 1.7, 23.54], [-4.05, -0.69, 23.43], [-3.4, 0.75, 21.35], [-5.88, 0.32, 21.63], [-2.79, -3.01, 31.88], [-9.06, -1.34, 31.86], [-8.43, -0.0, 29.78], [-3.42, -4.35, 29.8], [-2.8, -3.01, 27.7], [-9.06, -1.34, 27.69], [-8.43, -0.0, 25.57], [-3.42, -4.34, 25.62], [-2.79, -2.99, 23.52], [-9.05, -1.32, 23.44], [-8.44, -0.0, 21.01], [-3.47, -4.33, 21.64], [-6.55, -1.0, 31.88], [-5.3, -3.34, 31.86], [-4.67, -2.01, 29.78], [-7.18, -2.34, 29.8], [-6.55, -1.01, 27.7], [-5.3, -3.34, 27.69], [-4.67, -2.01, 25.57], [-7.18, -2.35, 25.61], [-6.56, -1.02, 23.52], [-5.3, -3.33, 23.42], [-4.68, -2.01, 21.04], [-7.12, -2.32, 21.47], [-4.05, -5.68, 31.88], [-10.31, -4.01, 31.86], [-9.68, -2.68, 29.78], [-4.67, -7.02, 29.8], [-4.05, -5.68, 27.7], [-10.31, -4.01, 27.69], [-9.69, -2.68, 25.57], [-4.69, -7.04, 25.61], [-4.03, -5.72, 23.54], [-10.31, -4.01, 23.43], [-9.66, -2.6, 21.26], [-4.63, -7.07, 21.45], [-7.8, -3.68, 31.88], [-6.55, -6.01, 31.86], [-5.93, -4.68, 29.78], [-8.43, -5.01, 29.8], [-7.81, -3.68, 27.7], [-6.55, -6.02, 27.69], [-5.91, -4.68, 25.58], [-8.42, -5.0, 25.61], [-7.81, -3.66, 23.48], [-6.55, -6.01, 23.51], [-5.95, -4.76, 21.34], [-8.48, -4.96, 21.45]], "largest_force_eV_per_A": 0.014}, "run_times": ["structure search with the learned potential PET-MAD and D3 (132 atoms): 123 s on 16 vCPUs (AMD EPYC).", "r²SCAN+rVV10 relaxation of a slab in our DFT code, 3 runs (60 to 132 atoms): 26 to 275 s each on 16 vCPUs (AMD EPYC, Intel Xeon).", "r²SCAN+rVV10 single point of a slab in our DFT code, 3 runs (60 to 132 atoms): 34 to 469 s each on 16 vCPUs (AMD EPYC, Intel Xeon)."]}